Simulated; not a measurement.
{"material": "amorphous SiO₂/largely crystalline HfO₂ with an oxide layer of 75% Ta and 25% Mg", "family": "dipole layers between amorphous silica and largely crystalline hafnia", "design": {"dopant": "Mg", "codopant": "Ta", "share": 75}, "added_cations_1e14_per_cm2": {"Mg": 1.81, "Ta": 5.44}, "method": "Learned potentials made this structure. NEP89 quenched the two films, and PET-MAD relaxed them, and then, with every mass set to 25 u, melted the middle of the stack at 5000 K, held it at 3200 K for 4.5 ps, cooled it to 1400 K in 9 ps and then to 100 K, and relaxed it. r²SCAN at 500 eV (PAW, Γ point, dipole correction) then relaxed it for up to 12 steps, towards 0.12 eV/Å. Atoms tagged 0 stayed where the potentials put them, and those tagged 2 moved as one body. The undoped stacks' and crystalline oxides' values were calculated beforehand in the DFT code, with the same PAW files. A threshold shift is the vacuum step of a blank, which is the same stack with a layer of HfO₂, less this stack's.", "check_against_measurements": "This method missed its check: for six elements, differences between mean shifts were 0.32 V off, where 0.25 was allowed and predicting no change gives 0.44. That supports a large change's direction, and not its size. The other quantities are unchecked.", "limits": "There is no silicon channel, gate metal or fixed charge, and the layer was put at the interface by hand. The potentials have no explicit long-range electrostatics. PET-MAD's energies favour large dipoles more than r²SCAN's do, so it probably exaggerates differences between layers. The slab's free faces can set its gap. The melt's height is fixed by an assumed volume for each oxide, which the added thickness mostly repeats.", "note": "This is one small glass. Its step scatters from glass to glass by 0.6 to 1.2 V, depending on the layer, so only the mean of many is a prediction. A state's shares are as the DFT code divides it among the atoms, and another division would give other shares.", "zero_of_the_shifts": "The blank only adds HfO₂ to HfO₂, which should shift nothing, yet its vacuum step lies 0.26 ± 0.05 V from that of the stack with no layer, for an unknown cause. So the zero of these shifts is unsure by about that much, and those from the blank were mostly more negative than the measured ones. This layer's mean shift is negative from the blank and positive from the stack with no layer, so the calculation doesn't show which way it moves a threshold.", "threshold_shift_of_all_cells_V": {"mean": -0.148, "standard_error": 0.067, "cells": 127, "mean_from_the_stack_with_no_layer": 0.116}, "r2SCAN": {"vacuum_step_hafnia_less_silica_eV": 0.154, "slab_gap_eV": 2.872, "highest_filled_state_shares": {"O": 0.96, "Si": 0.0, "Hf": 0.04, "Ta": 0.0, "Mg": 0.0}, "lowest_empty_state_shares": {"O": 0.38, "Si": 0.02, "Hf": 0.02, "Ta": 0.59, "Mg": 0.0}, "threshold_shift_V": -1.762, "largest_force_left_eV_per_angstrom": 0.094, "dopants": {"Mg": {"effective_coordination_number": 4.66, "oxygen_bond_angstrom": 2.121, "share_of_its_oxygens_on_Si": 0.0, "share_of_its_oxygens_on_Hf": 0.9}, "Ta": {"effective_coordination_number": 5.09, "oxygen_bond_angstrom": 1.941, "share_of_its_oxygens_on_Si": 0.3, "share_of_its_oxygens_on_Hf": 0.63}}, "Si_O_Si_bridges": 41, "oxygens_on_one_Si": 14, "O_O_bonds": 0}, "structure_from_the_learned_potentials": {"cell_angstrom": [10.5, 10.5, 29.0], "elements": "O O O Si O Si O Si O O O Si Si O Si O Si O O Si O O O Si Si O O O Si Si O Si O Si O Si O Si O Si O O Si O Si O O O O Si O O O O O O O O O O Si O Si O Si O O O O O Si O Hf Hf O Hf O O O O O O Hf O Hf Hf O Hf O Hf O O O O O Hf Hf Hf O O Hf O Hf O O O O Hf Hf O O O Hf O O O Hf O O Hf O O O Hf O O O O O O Hf O Hf O O O Hf O O Hf O O Hf O Ta O Ta O O O O Ta Ta Mg O Mg O O O O O Ta O O O O O Ta O", "tags": "1110100110100011111010010000001110010101011001001011010100111100100011102221121221221211112211121112121211212121221211222122212121112122121212211111111111111111111111111", "positions_angstrom": [[2.542, 5.608, 9.745], [3.663, 4.142, 18.681], [3.646, 2.251, 11.272], [3.048, 6.274, 8.37], [5.727, 6.931, 10.47], [3.704, 4.766, 5.905], [3.866, 1.414, 7.416], [4.246, 0.73, 11.206], [2.444, 9.057, 15.021], [5.513, 8.206, 5.291], [4.526, 1.349, 15.915], [8.765, 9.824, 6.223], [5.03, 0.634, 8.232], [2.208, 0.648, 5.467], [2.249, 8.92, 11.456], [5.634, 0.755, 11.997], [5.764, 7.573, 8.933], [3.268, 10.127, 11.867], [8.904, 1.799, 9.558], [8.962, 6.721, 6.414], [4.688, 3.418, 13.482], [8.94, 5.704, 7.694], [10.147, 10.12, 5.379], [2.243, 5.977, 11.272], [7.987, 1.631, 8.21], [7.657, 6.452, 5.444], [0.04, 3.918, 8.851], [5.44, 9.821, 7.341], [5.764, 9.775, 5.734], [8.961, 4.293, 8.491], [1.075, 8.847, 12.535], [7.241, 0.98, 12.035], [0.894, 1.219, 9.248], [3.611, 1.467, 5.815], [2.461, 5.691, 5.302], [6.062, 6.482, 12.019], [8.666, 0.412, 7.413], [7.695, 4.115, 11.392], [1.766, 6.825, 7.549], [0.677, 10.097, 9.013], [6.324, 6.992, 7.488], [8.061, 4.454, 9.838], [3.402, 3.252, 12.53], [6.371, 1.542, 8.283], [6.106, 6.777, 5.882], [7.918, 10.318, 11.122], [8.414, 3.063, 7.561], [5.112, 5.533, 5.479], [1.678, 9.273, 9.983], [1.471, 6.856, 5.94], [4.494, 0.258, 9.682], [9.668, 9.606, 9.34], [4.819, 0.511, 5.139], [6.6, 5.917, 15.163], [8.879, 8.308, 6.819], [6.338, 4.885, 11.811], [3.632, 4.993, 7.526], [3.628, 3.132, 5.493], [2.881, 4.753, 12.157], [0.081, 2.513, 11.383], [8.338, 9.102, 10.124], [7.355, 7.228, 12.752], [1.202, 9.896, 5.885], [1.726, 8.403, 5.406], [5.389, 0.736, 19.266], [1.096, 9.805, 7.49], [4.09, 7.516, 8.569], [7.354, 10.024, 5.406], [7.528, 2.537, 11.616], [2.195, 2.488, 13.362], [10.417, 2.418, 9.732], [10.402, 6.494, 5.673], [4.059, 9.459, 23.427], [9.316, 9.454, 23.439], [5.206, 0.706, 23.861], [3.152, 9.356, 19.756], [1.584, 4.065, 20.1], [0.28, 2.454, 22.043], [9.659, 1.398, 19.46], [5.532, 5.958, 22.042], [5.202, 4.208, 23.856], [6.817, 6.094, 18.031], [4.055, 5.955, 23.427], [8.062, 2.454, 21.856], [0.719, 7.877, 18.325], [1.397, 0.706, 22.325], [6.836, 4.23, 20.241], [6.428, 7.946, 14.691], [1.654, 7.897, 20.139], [7.987, 5.884, 19.795], [0.283, 9.455, 22.044], [8.057, 5.957, 21.856], [2.425, 1.766, 18.008], [9.667, 6.61, 18.838], [4.144, 0.662, 20.328], [1.392, 7.704, 22.321], [6.412, 1.233, 15.094], [3.088, 2.523, 19.768], [9.975, 9.542, 18.531], [2.766, 0.71, 23.8], [7.338, 4.691, 16.573], [10.459, 7.7, 23.854], [4.723, 4.992, 14.694], [5.202, 7.706, 23.858], [3.102, 4.425, 15.603], [8.13, 8.594, 15.393], [8.02, 0.706, 23.818], [3.802, 3.037, 16.939], [4.056, 2.455, 23.429], [1.62, 0.7, 20.159], [2.805, 5.952, 21.838], [5.448, 3.994, 16.321], [1.393, 4.204, 22.322], [2.811, 9.466, 21.84], [5.006, 2.098, 18.524], [5.537, 9.458, 22.048], [0.224, 4.67, 18.446], [1.619, 6.092, 18.062], [2.762, 4.207, 23.796], [9.314, 2.451, 23.439], [0.277, 5.953, 22.039], [0.272, 2.771, 17.688], [8.017, 7.706, 23.813], [6.647, 4.206, 22.338], [10.459, 4.202, 23.857], [5.04, 9.818, 18.484], [2.809, 2.453, 21.838], [9.323, 4.25, 19.806], [2.763, 7.708, 23.79], [0.034, 8.498, 16.263], [8.065, 2.582, 19.744], [2.925, 7.44, 11.499], [9.311, 5.952, 23.438], [6.762, 7.528, 20.144], [8.016, 4.205, 23.812], [8.066, 9.463, 21.857], [9.213, 2.454, 16.358], [10.463, 0.703, 23.86], [4.168, 7.563, 19.258], [6.651, 0.707, 22.342], [2.046, 9.564, 18.096], [5.536, 2.456, 22.049], [6.646, 7.707, 22.339], [5.279, 7.89, 16.495], [0.742, 8.958, 14.476], [4.996, 6.656, 13.264], [0.616, 0.84, 18.455], [6.985, 8.7, 9.271], [7.536, 3.014, 15.252], [7.77, 0.666, 16.429], [10.205, 0.618, 16.624], [8.83, 9.571, 16.883], [0.425, 1.98, 13.21], [2.945, 5.83, 19.629], [10.12, 7.334, 13.887], [4.098, 9.792, 16.01], [0.252, 0.277, 13.956], [9.364, 4.637, 16.739], [7.462, 8.915, 17.978], [8.962, 7.793, 10.881], [7.777, 2.968, 17.819], [9.47, 6.669, 12.302], [10.136, 2.928, 14.495], [7.684, 0.845, 13.552], [6.792, 0.885, 20.051], [5.653, 9.796, 14.708], [8.838, 4.871, 12.301], [5.889, 7.844, 18.364], [0.652, 6.104, 11.59]]}, "structure_after_r2SCAN": {"cell_angstrom": [10.5, 10.5, 29.0], "elements": "O O O Si O Si O Si O O O Si Si O Si O Si O O Si O O O Si Si O O O Si Si O Si O Si O Si O Si O Si O O Si O Si O O O O Si O O O O O O O O O O Si O Si O Si O O O O O Si O Hf Hf O Hf O O O O O O Hf O Hf Hf O Hf O Hf O O O O O Hf Hf Hf O O Hf O Hf O O O O Hf Hf O O O Hf O O O Hf O O Hf O O O Hf O O O O O O Hf O Hf O O O Hf O O Hf O O Hf O Ta O Ta O O O O Ta Ta Mg O Mg O O O O O Ta O O O O O Ta O", "tags": "1110100110100011111010010000001110010101011001001011010100111100100011102221121221221211112211121112121211212121221211222122212121112122121212211111111111111111111111111", "positions_angstrom": [[2.526, 5.599, 9.733], [3.224, 4.297, 18.435], [3.488, 2.161, 11.235], [3.048, 6.274, 8.37], [5.726, 6.922, 10.394], [3.704, 4.766, 5.905], [3.866, 1.414, 7.416], [4.151, 0.668, 11.182], [2.224, 9.046, 14.91], [5.513, 8.206, 5.291], [4.209, 1.438, 15.736], [8.765, 9.824, 6.223], [5.03, 0.634, 8.232], [2.208, 0.648, 5.467], [2.122, 8.888, 11.446], [5.55, 0.758, 11.95], [5.759, 7.596, 8.905], [3.214, 10.036, 11.851], [8.902, 1.792, 9.55], [8.962, 6.721, 6.414], [4.592, 3.3, 13.416], [8.94, 5.704, 7.694], [10.147, 10.12, 5.379], [2.134, 5.922, 11.253], [7.987, 1.631, 8.21], [7.657, 6.452, 5.444], [0.04, 3.918, 8.851], [5.44, 9.821, 7.341], [5.764, 9.775, 5.734], [8.961, 4.293, 8.491], [0.85, 8.888, 12.41], [7.162, 0.988, 11.979], [0.882, 1.214, 9.244], [3.611, 1.467, 5.815], [2.461, 5.691, 5.302], [5.997, 6.472, 11.937], [8.666, 0.412, 7.413], [7.598, 4.107, 11.345], [1.766, 6.825, 7.549], [0.66, 10.095, 9.009], [6.324, 6.992, 7.488], [8.039, 4.477, 9.814], [3.267, 3.161, 12.499], [6.371, 1.542, 8.283], [6.106, 6.777, 5.882], [7.86, 10.311, 11.099], [8.414, 3.063, 7.561], [5.112, 5.533, 5.479], [1.67, 9.246, 9.932], [1.471, 6.856, 5.94], [4.461, 0.224, 9.658], [9.648, 9.62, 9.338], [4.819, 0.511, 5.139], [6.258, 6.062, 15.052], [8.879, 8.308, 6.819], [6.223, 4.865, 11.742], [3.632, 4.993, 7.526], [3.628, 3.132, 5.493], [2.806, 4.696, 12.136], [0.041, 2.561, 11.35], [8.311, 9.104, 10.105], [7.282, 7.194, 12.675], [1.202, 9.896, 5.885], [1.726, 8.403, 5.406], [4.976, 0.908, 19.077], [1.096, 9.805, 7.49], [4.09, 7.516, 8.569], [7.354, 10.024, 5.406], [7.402, 2.526, 11.477], [2.071, 2.439, 13.365], [10.41, 2.421, 9.72], [10.402, 6.494, 5.673], [3.616, 9.647, 23.244], [8.873, 9.642, 23.256], [4.763, 0.894, 23.678], [2.742, 9.522, 19.587], [1.171, 4.252, 19.9], [-0.163, 2.642, 21.859], [9.232, 1.561, 19.29], [5.089, 6.146, 21.859], [4.759, 4.397, 23.673], [6.414, 6.256, 17.867], [3.612, 6.144, 23.243], [7.619, 2.642, 21.673], [0.288, 8.038, 18.183], [0.954, 0.894, 22.141], [6.411, 4.408, 20.048], [6.149, 8.083, 14.536], [1.248, 8.062, 19.965], [7.572, 6.052, 19.64], [-0.16, 9.644, 21.861], [7.614, 6.146, 21.672], [2.032, 1.915, 17.798], [9.251, 6.78, 18.676], [3.718, 0.84, 20.122], [0.949, 7.893, 22.137], [6.065, 1.451, 14.854], [2.654, 2.692, 19.576], [9.55, 9.724, 18.334], [2.323, 0.899, 23.617], [6.985, 4.839, 16.452], [10.016, 7.888, 23.671], [4.486, 5.035, 14.482], [4.759, 7.894, 23.674], [2.828, 4.525, 15.314], [7.877, 8.739, 15.145], [7.577, 0.894, 23.634], [3.438, 3.153, 16.746], [3.614, 2.644, 23.246], [1.202, 0.924, 19.984], [2.362, 6.14, 21.654], [5.13, 4.055, 16.127], [0.95, 4.392, 22.139], [2.368, 9.655, 21.656], [4.607, 2.272, 18.334], [5.094, 9.647, 21.864], [-0.188, 4.838, 18.276], [1.193, 6.27, 17.853], [2.319, 4.395, 23.612], [8.871, 2.64, 23.256], [-0.166, 6.141, 21.856], [-0.127, 2.927, 17.541], [7.574, 7.895, 23.629], [6.204, 4.395, 22.155], [10.016, 4.391, 23.674], [4.662, 9.978, 18.308], [2.366, 2.642, 21.655], [8.895, 4.425, 19.621], [2.32, 7.896, 23.606], [-0.282, 8.653, 16.124], [7.648, 2.747, 19.572], [2.756, 7.396, 11.533], [8.868, 6.14, 23.255], [6.346, 7.73, 19.943], [7.573, 4.393, 23.629], [7.623, 9.652, 21.673], [8.845, 2.604, 16.176], [10.02, 0.891, 23.676], [3.75, 7.731, 19.022], [6.208, 0.895, 22.158], [1.606, 9.754, 17.97], [5.093, 2.644, 21.865], [6.204, 7.895, 22.156], [4.955, 8.079, 16.274], [0.523, 8.98, 14.385], [4.848, 6.727, 13.067], [0.205, 1.004, 18.289], [6.959, 8.735, 9.235], [7.235, 3.199, 15.023], [7.367, 0.839, 16.236], [9.83, 0.781, 16.432], [8.453, 9.756, 16.666], [0.274, 2.018, 13.188], [2.527, 5.996, 19.417], [10.019, 7.28, 13.834], [3.876, 9.899, 15.79], [0.073, 0.306, 13.884], [8.999, 4.789, 16.557], [7.077, 9.06, 17.717], [8.908, 7.769, 10.82], [7.389, 3.114, 17.631], [9.366, 6.628, 12.256], [9.962, 3.019, 14.407], [7.589, 0.943, 13.497], [6.363, 1.068, 19.877], [5.403, 9.941, 14.46], [8.718, 4.834, 12.294], [5.498, 8.012, 18.187], [0.539, 5.997, 11.527]]}, "run_times": ["melt and quench of 2 cells with the learned potential PET-MAD, 64 runs (169 atoms): 2,224 to 4,476 s each on 4 vCPUs (AMD EPYC, Intel Xeon).", "r²SCAN relaxation, 128 runs (169 atoms): 119 to 1,225 s each on 16 vCPUs (AMD EPYC, Intel Xeon).", "HSE06 single point, 4 runs (169 atoms): 440 to 830 s each on 16 vCPUs (AMD EPYC, Intel Xeon)."]}